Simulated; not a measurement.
{"material": "amorphous SiO₂/largely crystalline HfO₂ with an oxide layer of 50% Ag and 50% Lu, at 10.9×10¹⁴ cations/cm²", "family": "thinner and thicker dipole layers between amorphous silica and largely crystalline hafnia", "design": {"dopant": "Lu", "codopant": "Ag", "share": 50, "cations": 12}, "added_cations_1e14_per_cm2": {"Ag": 5.44, "Lu": 5.44}, "method": "Learned potentials made this structure. NEP89 quenched the two films, and PET-MAD relaxed them, and then, with every mass set to 25 u, melted the middle of the stack at 5000 K, held it at 3200 K for 4.5 ps, cooled it to 1400 K in 9 ps and then to 100 K, and relaxed it. r²SCAN at 500 eV (PAW, Γ point, dipole correction) then relaxed it for up to 12 steps, towards 0.12 eV/Å. Atoms tagged 0 stayed where the potentials put them, and those tagged 2 moved as one body. The undoped stacks' and crystalline oxides' values were calculated beforehand in the DFT code, with the same PAW files. A threshold shift is the vacuum step of a blank, which is the same stack with a layer of HfO₂, less this stack's. The blank's layer has as many cations as this one. What HSE06 adds to the blank is taken from a blank with eight. No cell was tested for whether bonds still join the silica to the hafnia.", "check_against_measurements": "At this dose the method failed its check. With La, Al and Y, mean shifts from the blank were 0.37 V off, where predicting no shift gives 0.29, though the three came out in the measured order. From the stack with no layer, which wasn't the check's zero, they were 0.20 V off. The measured values were interpolated or scaled from other doses, and the other elements and quantities are unchecked at this one. No measured shift was compared for Ag. No measured shift was compared for Lu.", "limits": "There is no silicon channel, gate metal or fixed charge, and the layer was put at the interface by hand. The potentials have no explicit long-range electrostatics. PET-MAD's energies favour large dipoles more than r²SCAN's do, so it probably exaggerates differences between layers. The slab's free faces can set its gap. The melt's height is fixed by an assumed volume for each oxide, which the added thickness mostly repeats.", "note": "This is one small glass. Its step scatters from glass to glass by 0.6 to 1.2 V, depending on the layer, so only the mean of many is a prediction. A state's shares are as the DFT code divides it among the atoms, and another division would give other shares.", "zero_of_the_shifts": "The blank only adds HfO₂ to HfO₂, which should shift nothing, yet its vacuum step lies 0.41 ± 0.05 V from that of the stack with no layer, for an unknown cause. So the zero of these shifts is unsure by about that much, and those from the blank were mostly more negative than the measured ones.", "threshold_shift_of_all_cells_V": {"mean": -1.001, "standard_error": 0.092, "cells": 122, "mean_from_the_stack_with_no_layer": -0.573}, "r2SCAN": {"vacuum_step_hafnia_less_silica_eV": -0.177, "slab_gap_eV": 2.557, "highest_filled_state_shares": {"Si": 0.01, "O": 0.34, "Hf": 0.01, "Lu": 0.02, "Ag": 0.62}, "lowest_empty_state_shares": {"Si": 0.04, "O": 0.45, "Hf": 0.03, "Lu": 0.03, "Ag": 0.45}, "threshold_shift_V": -0.563, "largest_force_left_eV_per_angstrom": 0.07, "dopants": {"Ag": {"effective_coordination_number": 3.32, "oxygen_bond_angstrom": 2.349, "share_of_its_oxygens_on_Si": 0.89, "share_of_its_oxygens_on_Hf": 0.33}, "Lu": {"effective_coordination_number": 5.54, "oxygen_bond_angstrom": 2.226, "share_of_its_oxygens_on_Si": 0.58, "share_of_its_oxygens_on_Hf": 0.55}}, "Si_O_Si_bridges": 37, "oxygens_on_one_Si": 22, "O_O_bonds": 0}, "structure_from_the_learned_potentials": {"cell_angstrom": [10.5, 10.5, 31.0], "elements": "Si O O Si Si Si Si O O Si Si O Si O O O O O O Si O O Si O O O O Si O Si O Si O O O O O O Si O O O Si O Si O Si Si O Si O Si Si O O Si O O O O O O O Si O Si O O O O O O O O O O Hf O O O O O O Hf Hf O Hf Hf Hf Hf O Hf O O Hf Hf Hf O O O O O O Hf Hf O O O O O O O Hf O O Hf O O O O O Hf O Hf O O O O O O O Hf O Hf O Hf Hf O O O Hf O Hf Hf Lu Ag Lu Lu Ag Ag O O Ag O O O O O O O O Ag O Ag Lu Lu O Lu", "tags": "111001111100101010001101100110101000101010111000011100101001101101110101111211211211111112111211211121221121112122111221211122121221121121112211111111111111111111111111", "positions_angstrom": [[9.761, 0.142, 15.491], [3.729, 3.983, 11.041], [10.272, 8.919, 11.905], [3.596, 3.694, 6.76], [5.059, 10.08, 8.58], [3.429, 5.581, 11.252], [9.72, 6.072, 15.263], [0.77, 3.378, 16.946], [0.229, 4.326, 11.669], [4.642, 7.523, 16.347], [6.963, 6.134, 8.347], [6.933, 4.547, 8.638], [0.291, 10.327, 11.218], [4.485, 0.013, 5.37], [1.686, 8.556, 13.698], [4.47, 0.942, 7.884], [0.033, 1.622, 15.204], [0.477, 1.61, 8.027], [4.698, 9.013, 7.432], [1.615, 8.083, 7.219], [10.01, 7.037, 13.908], [10.178, 5.786, 9.499], [4.222, 6.594, 6.713], [0.317, 1.118, 12.158], [4.607, 6.327, 10.447], [10.227, 4.294, 7.369], [6.672, 10.283, 8.746], [3.248, 0.215, 10.878], [3.856, 10.492, 12.363], [5.058, 1.201, 6.367], [3.376, 6.08, 12.775], [3.952, 9.093, 5.968], [9.976, 10.499, 9.832], [4.401, 7.62, 5.432], [2.312, 8.982, 6.01], [0.42, 6.954, 7.146], [6.016, 7.807, 17.194], [8.428, 6.353, 7.645], [4.103, 3.015, 9.769], [5.656, 6.439, 7.455], [3.763, 8.869, 16.631], [4.059, 3.789, 8.308], [1.431, 2.355, 15.887], [3.24, 1.695, 10.206], [7.114, 3.205, 9.521], [4.502, 2.638, 5.916], [7.608, 0.792, 7.848], [0.862, 3.185, 7.844], [8.03, 2.126, 8.719], [6.029, 6.794, 11.114], [5.979, 2.094, 12.939], [0.807, 4.92, 10.298], [9.959, 5.845, 7.886], [2.048, 3.235, 6.744], [6.656, 5.771, 12.162], [10.395, 0.1, 8.281], [6.945, 6.986, 9.75], [1.39, 3.783, 9.271], [3.802, 5.15, 6.112], [4.417, 9.871, 10.028], [1.841, 9.99, 10.736], [8.996, 0.065, 7.418], [9.817, 4.499, 14.858], [0.094, 8.514, 13.443], [0.916, 9.347, 8.02], [7.475, 2.226, 12.15], [5.658, 2.555, 9.859], [9.693, 9.646, 14.234], [6.688, 1.162, 6.532], [2.022, 5.947, 10.553], [2.917, 7.122, 7.628], [5.634, 8.164, 11.909], [4.019, 0.162, 21.513], [1.794, 3.748, 20.918], [3.81, 8.018, 22.097], [6.952, 0.576, 25.63], [6.679, 1.403, 14.877], [5.478, 1.103, 16.486], [8.882, 6.352, 23.99], [9.217, 7.845, 21.786], [3.809, 3.233, 18.47], [10.146, 4.312, 23.249], [7.009, 6.937, 19.842], [5.784, 2.747, 17.727], [0.512, 3.888, 19.127], [8.38, 2.44, 13.482], [2.791, 9.098, 20.493], [5.406, 7.171, 21.026], [0.434, 2.66, 22.277], [5.48, 6.152, 24.5], [5.124, 1.205, 19.212], [5.813, 2.655, 22.751], [0.078, 5.914, 20.38], [3.792, 9.744, 24.458], [5.992, 0.181, 20.868], [0.076, 6.299, 22.491], [7.818, 7.93, 23.284], [4.136, 5.605, 20.612], [1.393, 8.62, 18.815], [4.288, 2.854, 21.447], [6.864, 5.154, 25.474], [2.94, 0.036, 19.038], [0.584, 7.853, 23.754], [5.712, 10.195, 24.44], [8.291, 8.563, 20.069], [6.726, 8.836, 21.609], [7.626, 3.019, 23.54], [6.349, 6.468, 22.695], [9.358, 4.709, 18.153], [1.214, 8.432, 21.412], [2.204, 2.815, 23.375], [9.788, 2.862, 20.584], [2.956, 0.887, 23.203], [6.278, 8.223, 24.61], [7.204, 10.128, 19.286], [8.607, 1.453, 19.755], [4.633, 8.572, 19.69], [6.597, 0.608, 22.823], [4.838, 4.439, 23.477], [0.27, 6.536, 16.45], [3.726, 6.884, 25.002], [3.124, 4.428, 22.313], [5.84, 4.798, 18.119], [0.415, 6.888, 18.546], [8.761, 9.61, 23.901], [10.105, 1.144, 23.345], [7.603, 2.515, 18.342], [9.117, 2.739, 25.58], [9.401, 10.266, 20.763], [2.053, 5.978, 22.968], [4.672, 1.63, 24.026], [1.116, 0.255, 18.056], [6.942, 1.972, 20.952], [8.394, 1.268, 24.461], [4.846, 7.362, 14.762], [10.442, 9.602, 22.586], [8.518, 4.395, 24.675], [8.322, 0.785, 15.86], [1.714, 1.068, 21.475], [1.84, 5.364, 18.561], [2.676, 8.011, 23.758], [1.671, 9.942, 23.506], [3.874, 5.178, 18.621], [3.188, 1.851, 19.996], [7.532, 6.16, 17.854], [1.748, 8.198, 16.014], [9.035, 3.038, 16.668], [5.092, 9.9, 17.875], [7.28, 8.215, 14.797], [6.623, 4.936, 14.23], [9.814, 1.294, 18.164], [6.38, 10.103, 14.087], [8.829, 5.596, 12.049], [3.818, 6.216, 16.888], [7.656, 0.816, 11.437], [8.196, 6.374, 15.768], [2.181, 1.115, 16.567], [7.738, 3.403, 11.024], [1.463, 2.071, 19.029], [9.087, 7.718, 18.474], [6.842, 3.273, 15.911], [2.52, 5.419, 14.934], [0.04, 9.817, 16.614], [3.878, 2.697, 13.405], [6.029, 10.221, 12.044], [3.736, 8.152, 13.208], [2.009, 3.067, 14.538], [0.008, 2.899, 13.224]]}, "structure_after_r2SCAN": {"cell_angstrom": [10.5, 10.5, 31.0], "elements": "Si O O Si Si Si Si O O Si Si O Si O O O O O O Si O O Si O O O O Si O Si O Si O O O O O O Si O O O Si O Si O Si Si O Si O Si Si O O Si O O O O O O O Si O Si O O O O O O O O O O Hf O O O O O O Hf Hf O Hf Hf Hf Hf O Hf O O Hf Hf Hf O O O O O O Hf Hf O O O O O O O Hf O O Hf O O O O O Hf O Hf O O O O O O O Hf O Hf O Hf Hf O O O Hf O Hf Hf Lu Ag Lu Lu Ag Ag O O Ag O O O O O O O O Ag O Ag Lu Lu O Lu", "tags": "111001111100101010001101100110101000101010111000011100101001101101110101111211211211111112111211211121221121112122111221211122121221121121112211111111111111111111111111", "positions_angstrom": [[10.125, 0.329, 15.526], [3.819, 4.092, 11.031], [10.408, 9.051, 11.938], [3.596, 3.694, 6.76], [5.059, 10.08, 8.58], [3.511, 5.693, 11.23], [10.116, 6.244, 15.222], [1.238, 3.618, 16.842], [0.359, 4.49, 11.676], [5.085, 7.752, 16.246], [6.963, 6.134, 8.347], [6.933, 4.547, 8.638], [0.399, 10.437, 11.202], [4.485, 0.013, 5.37], [1.948, 8.754, 13.656], [4.47, 0.942, 7.884], [0.402, 1.796, 15.176], [0.477, 1.61, 8.027], [4.698, 9.013, 7.432], [1.615, 8.083, 7.219], [10.334, 7.169, 13.846], [10.227, 5.827, 9.487], [4.222, 6.594, 6.713], [0.47, 1.258, 12.095], [4.712, 6.455, 10.479], [10.227, 4.294, 7.369], [6.672, 10.283, 8.746], [3.347, 0.28, 10.906], [4.032, 10.583, 12.36], [5.058, 1.201, 6.367], [3.443, 6.22, 12.748], [3.952, 9.093, 5.968], [10.031, 10.526, 9.843], [4.401, 7.62, 5.432], [2.312, 8.982, 6.01], [0.42, 6.954, 7.146], [6.462, 8.047, 17.084], [8.428, 6.353, 7.645], [4.159, 3.074, 9.79], [5.656, 6.439, 7.455], [4.226, 9.122, 16.493], [4.059, 3.789, 8.308], [1.824, 2.546, 15.795], [3.308, 1.762, 10.247], [7.163, 3.23, 9.528], [4.502, 2.638, 5.916], [7.608, 0.792, 7.848], [0.862, 3.185, 7.844], [8.03, 2.126, 8.719], [6.16, 6.9, 11.108], [6.264, 2.238, 12.931], [0.895, 4.995, 10.257], [9.959, 5.845, 7.886], [2.048, 3.235, 6.744], [6.791, 5.883, 12.162], [10.395, 0.1, 8.281], [7.022, 7.022, 9.715], [1.39, 3.783, 9.271], [3.802, 5.15, 6.112], [4.432, 9.883, 10.022], [1.938, 10.066, 10.739], [8.996, 0.065, 7.418], [10.181, 4.666, 14.828], [0.359, 8.67, 13.441], [0.916, 9.347, 8.02], [7.742, 2.359, 12.121], [5.711, 2.597, 9.909], [10.021, 9.787, 14.309], [6.688, 1.162, 6.532], [2.136, 6.01, 10.444], [2.917, 7.122, 7.628], [5.84, 8.31, 11.857], [4.531, 0.434, 21.429], [2.314, 4.045, 20.828], [4.358, 8.324, 22.025], [7.486, 0.896, 25.548], [7.051, 1.567, 14.84], [5.866, 1.344, 16.444], [9.416, 6.672, 23.907], [9.743, 8.17, 21.702], [4.278, 3.506, 18.401], [10.68, 4.632, 23.166], [7.512, 7.245, 19.769], [6.235, 3.003, 17.664], [0.995, 4.121, 19.018], [8.679, 2.59, 13.425], [3.319, 9.375, 20.42], [5.93, 7.459, 20.962], [0.959, 2.988, 22.199], [6.014, 6.472, 24.417], [5.62, 1.481, 19.149], [6.341, 2.991, 22.673], [0.588, 6.229, 20.306], [4.327, 10.064, 24.375], [6.497, 0.497, 20.795], [0.61, 6.626, 22.416], [8.353, 8.25, 23.201], [4.657, 5.892, 20.546], [1.915, 8.849, 18.751], [4.792, 3.12, 21.386], [7.399, 5.474, 25.391], [3.442, 0.304, 18.954], [1.119, 8.173, 23.671], [6.246, 10.515, 24.357], [8.81, 8.869, 19.992], [7.244, 9.147, 21.529], [8.16, 3.339, 23.458], [6.887, 6.775, 22.61], [9.82, 4.958, 18.084], [1.755, 8.718, 21.36], [2.738, 3.135, 23.292], [10.295, 3.149, 20.517], [3.491, 1.207, 23.12], [6.812, 8.543, 24.527], [7.726, 10.435, 19.227], [9.101, 1.754, 19.678], [5.13, 8.825, 19.598], [7.132, 0.928, 22.74], [5.372, 4.759, 23.394], [0.723, 6.741, 16.345], [4.26, 7.204, 24.919], [3.642, 4.735, 22.232], [6.31, 5.06, 18.049], [0.906, 7.14, 18.469], [9.295, 9.93, 23.818], [10.639, 1.464, 23.262], [8.053, 2.783, 18.275], [9.651, 3.059, 25.497], [9.96, 10.569, 20.643], [2.587, 6.298, 22.885], [5.207, 1.95, 23.944], [1.586, 0.517, 18.025], [7.447, 2.296, 20.879], [8.929, 1.588, 24.378], [5.226, 7.504, 14.662], [10.976, 9.927, 22.515], [9.053, 4.715, 24.592], [8.683, 0.973, 15.859], [2.245, 1.382, 21.405], [2.317, 5.603, 18.482], [3.21, 8.331, 23.675], [2.205, 10.262, 23.423], [4.354, 5.447, 18.565], [3.689, 2.134, 19.925], [8.005, 6.418, 17.825], [2.17, 8.494, 15.954], [9.45, 3.292, 16.609], [5.53, 10.134, 17.8], [7.664, 8.349, 14.667], [6.834, 5.11, 14.253], [10.3, 1.645, 18.08], [6.727, 10.274, 14.04], [8.968, 5.752, 12.12], [4.254, 6.478, 16.845], [7.885, 0.942, 11.415], [8.606, 6.564, 15.745], [2.588, 1.316, 16.479], [7.88, 3.517, 10.968], [1.96, 2.324, 18.956], [9.586, 7.978, 18.413], [7.244, 3.484, 15.834], [2.814, 5.621, 15.038], [0.431, 10.05, 16.665], [4.278, 2.991, 13.432], [6.228, 10.385, 12.024], [3.974, 8.267, 13.176], [2.352, 3.231, 14.418], [0.308, 3.039, 13.196]]}, "run_times": ["melt and quench of 2 cells with the learned potential PET-MAD, 64 runs (168 atoms): 2,308 to 5,326 s each on 4 vCPUs (AMD EPYC, Intel Xeon).", "r²SCAN relaxation, 125 runs (168 atoms): 147 to 1,434 s each on 16 vCPUs (AMD EPYC, Intel Xeon).", "HSE06 single point, 4 runs (168 atoms): 546 to 1,213 s each on 16 vCPUs (AMD EPYC, Intel Xeon)."]}